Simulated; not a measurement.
{"formula": "KLiBeF4", "space_group": "P6_3", "property": "effective masses", "method": {"name": "r²SCAN without spin–orbit coupling or phonons, as the bare bands' conductivity masses, averaged over each edge's carriers at 300 K", "program": "The DFT code and BoltzTraP2 26.3.1", "known_error": "We have no test on bands as narrow as its holes', whose masses depend strongly on the functional, and whose real carriers often hop as small polarons, while in our tests the electrons' masses of 12 semiconductors were 8% off HSE06's."}, "notes": ["A carrier's mass is the harmonic mean over directions.", "The distance to the next band is the least at one k-point, among the states within 0.1 eV of the edge.", "Coordinates of k are in the reciprocal axes of the conventional cell.", "The remaining notes are on the crystal's structure and ground state.", "The gap of a halide in r²SCAN is typically 25 to 35% too narrow, by our tests."], "caution": "Some of these results are doubtful; see the notes after them.", "structure": {"cell": {"a": 5.016, "c": 8.602}, "sites": [["K", "2a", 0, 0, 0], ["Li", "2b", "1/3", "2/3", 0.1949], ["Be", "2b", "1/3", "2/3", 0.8028], ["F", "2b", "1/3", "2/3", 0.9832], ["F", "6c", 0.0395, 0.6654, 0.7472]], "relaxed_in": "r²SCAN", "starting_structure": "a calculated one from the Materials Project"}, "values": {"electron_mass_mₑ": 0.67, "electron_masses_by_direction_mₑ": {"in the ab plane": 0.66, "along c": 0.69}, "electron_density_of_states_mass_mₑ": 0.66, "effective_density_of_conduction_states_at_300_K_per_cm3": 1.4e+19, "conduction_bottom_at": "Γ", "distance_to_the_next_conduction_band_eV": 1.36, "hole_mass_mₑ": 9.9, "hole_masses_by_direction_mₑ": {"in the ab plane": 29, "along c": 4.3}, "hole_density_of_states_mass_mₑ": 18, "effective_density_of_valence_states_at_300_K_per_cm3": 1.8e+21, "valence_top_at": "near k = (0, 0, 0.4)", "distance_to_the_next_valence_band_eV": 0.0}, "ground_state": {"method": "r²SCAN", "program": "dft", "energy_above_hull_meV_per_atom": 0, "magnetic_order": "none"}, "notes_on_the_results": {"notes": ["A check of the slopes at some points suggests that the interpolation makes the holes about 7% too light."]}, "run_times": {"this_property": ["r²SCAN single point with band energies (14 atoms, 75 k-points, bands at 36 k-points): 11 s on 4 vCPUs (AMD EPYC).", "r²SCAN single point with band energies, 4 runs (14 atoms, 75 k-points): from 9 s (bands at 161 k-points) to 13 s (bands at 320 k-points) on 16 vCPUs (AMD EPYC), summing to 47 s.", "BoltzTraP2, band interpolation and Boltzmann transport (14 atoms, 8 bands, 348 irreducible k-points): 10 s on 4 vCPUs (AMD EPYC).", "Together these used 14 vCPU-minutes."]}}